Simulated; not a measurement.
{"formula": "Zr4Al2CN", "space_group": "P-3m1", "property": "orbital make-up of the electronic states", "method": {"name": "r²SCAN, with Löwdin's projections of the states", "program": "our DFT code", "known_error": "In our tests on 61 crystals, our DFT code and VASP agreed within 0.05 eV on a centre and 1 point on a share nine times in ten, but another choice of orbitals often changes a share by 10 to 60% of itself, and typically moves a centre by 0.1 eV, or by 0.3 for an early metal's d and 0.7 for a metal's p."}, "notes": ["Our DFT code projects the states on free atoms' orbitals, made orthogonal by Löwdin's method, and our own script averages over energy, so counts and shares are approximate.", "A shell's centre is the mean energy of the middle 80% of its filled states, over all its element's atoms, and its marks are the means around their 10% and 90% points. Its count includes its share of the bonds, so a formally empty shell has one too.", "What a shell has below the lowest energy that is counted, as in the 2s bands of N, O and F, is left out, so its count can be short.", "Energies are from the Fermi level, and states are counted down to −12 eV. A shell may have gaps between its marks, so its centre is a mean and needn't be a level. Weight in a distant band can pull a mark far out, and the centre too.", "Densities of states are of both spins, and are converged to about 5%, except beside narrow peaks and in dips. Those at the Fermi level are averaged over about 0.1 eV, so beside a steep edge they take in its tail.", "The rest of the states lies in shells that aren't named, such as most elements' outer s, or in no orbital, as between the atoms. Most metals' empty p shells aren't projected on, so their neighbours' counts and shares take in part of that weight."], "values": {"filled_shells": {"Zr 4d": {"electrons_per_atom": 2.8, "centre_eV": -2.48, "lower_mark_eV": -6.1, "upper_mark_eV": -0.5}, "Al 3p": {"electrons_per_atom": 2.2, "centre_eV": -2.15, "lower_mark_eV": -5.6, "upper_mark_eV": -0.8}, "C 2p": {"electrons_per_atom": 3.2, "centre_eV": -3.06, "lower_mark_eV": -4.2, "upper_mark_eV": -2.0}, "N 2p": {"electrons_per_atom": 4.0, "centre_eV": -5.25, "lower_mark_eV": -6.2, "upper_mark_eV": -4.2}}, "states_at_the_fermi_level_per_eV_per_atom": 0.43, "mean_states_per_eV_per_atom_in_ranges_from_the_fermi_level": {"−1.5 to 0 eV": 0.59, "−0.3 to 0 eV": 0.36, "0 to 0.3 eV": 0.35, "0 to 1.5 eV": 0.39}, "shares_at_the_fermi_level_percent": {"Zr 4d": 79, "Al 3p": 11, "C 2p": 1, "N 2p": 1, "the rest": 8}, "states_at_the_fermi_level_per_eV_per_atom_of_its_element": {"Zr 4d": 0.68, "Al 3p": 0.18, "C 2p": 0.046, "N 2p": 0.034}}, "structure": {"cell": {"a": 3.287, "c": 14.435}, "sites": [["Zr", "2d", "1/3", "2/3", 0.0885], ["Zr", "2d", "1/3", "2/3", 0.4131], ["Al", "2d", "1/3", "2/3", 0.7477], ["C", "1a", 0, 0, 0], ["N", "1b", 0, 0, 0.5]], "relaxed_in": "r²SCAN", "starting_structure": "a calculated one, made by putting other elements into a structure from the Materials Project or the Crystallography Open Database and relaxing it with the learned potential PET-OMat"}, "ground_state": {"method": "r²SCAN", "program": "our DFT code", "energy_above_hull_meV_per_atom": 77, "magnetic_order": "none"}, "notes_on_the_results": {"notes": ["Within 1.5 eV of the Fermi level the density of states, per eV and atom and averaged over about 0.1 eV, is highest (0.99) at −1.00 eV. It stays above half of that from −2.08 to −0.68 eV, which reaches beyond those 1.5 eV. Within 1.5 eV of the Fermi level it is lowest (0.28) at +0.25 eV."]}, "run_times": {"this_property": ["Our DFT code, r²SCAN single point with density of states (8 atoms, 432 k-points, 2,645-point k-mesh for the density of states): 10 s on 16 vCPUs (AMD EPYC)."]}}